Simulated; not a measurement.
{"formula": "Sc4Ni2Rh", "space_group": "R-3m", "property": "electric field gradients and quadrupole couplings", "method": {"name": "r²SCAN", "program": "our DFT code", "known_error": "In our tests on 74 crystals, 83 quadrupole couplings of various elements lay typically 10% from the measured ones, and within 25% four times in five, though small ones can be far off."}, "notes": ["The gradients are for atoms at rest. Vzz is the tensor's principal value of largest size. A coupling is the size of eQVzz/h, for the isotope's tabulated quadrupole moment Q (Stone, IAEA, INDC(NDS)-0833, 2021). A site's number counts its element's sites in the structure's order.", "The gradient at Ni is less sure than the known error says. In our repeats of gradients over 0.3 × 10²¹ V/m² that passed our other checks, our DFT code's and VASP's sizes differed by over a quarter at 17 of 48 sites of Ni and 12 of 44 of Ir, against 4% of all others."], "caution": "Some of these results are doubtful; see the notes after them.", "values": {"sites": {"Sc1": {"Vzz_1e21_V_per_m2": -3.59, "asymmetry": 0.0, "Vzz_axis": "along c (along its bonds to Ni and Rh)", "isotope": "45Sc", "quadrupole_coupling_size_MHz": 19.1, "highest_NQR_line_MHz": 4.09}, "Sc2": {"Vzz_1e21_V_per_m2": 3.04, "asymmetry": 0.0, "Vzz_axis": "along c (towards a neighbouring Ni)", "isotope": "45Sc", "quadrupole_coupling_size_MHz": 16.1, "highest_NQR_line_MHz": 3.46}, "Ni": {"Vzz_1e21_V_per_m2": -0.83, "asymmetry": 0.0, "isotope": "61Ni", "quadrupole_coupling_size_MHz": 3.24, "highest_NQR_line_MHz": 1.62}, "Rh": {"Vzz_1e21_V_per_m2": 0.01}}}, "structure": {"cell": {"a": 4.45, "c": 21.792}, "sites": [["Sc", "6c", 0, 0, 0.1267], ["Sc", "6c", 0, 0, 0.3782], ["Ni", "6c", 0, 0, 0.2534], ["Rh", "3a", 0, 0, 0]], "relaxed_in": "r²SCAN", "starting_structure": "a calculated one from the Alexandria database"}, "ground_state": {"method": "r²SCAN", "program": "our DFT code", "energy_above_hull_meV_per_atom": 36, "magnetic_order": "none"}, "notes_on_the_results": {"notes": ["At Ni and Rh, a coarser mesh of k-points may change the gradient by up to a quarter, or by 0.04 × 10²¹ V/m² where it is small.", "At Rh the asymmetry comes out as 0.00. Only Vzz is given as a value, and it shows only that the gradient is near zero, since in a metal so small a one may be mostly the k-mesh's noise."]}, "run_times": {"this_property": ["Our DFT code, r²SCAN single point with electric field gradients (7 atoms, 2,916 k-points): 13 s on 16 vCPUs (AMD EPYC).", "Our DFT code, r²SCAN single point with electric field gradients (7 atoms, 1,372 k-points): 25 s on 4 vCPUs (AMD EPYC).", "Together these used 5.1 vCPU-minutes."]}}